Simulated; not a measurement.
{"formula": "Mg8PdCu2", "space_group": "C2/m", "property": "Bader charges", "method": {"name": "r²SCAN, with Bader's analysis of the density", "program": "our DFT code", "known_error": "In our tests on over 100 crystals, our DFT code's and VASP's mean charges of an element differed by 0.01 e in the median, and by about 0.3 e at most, in perchlorates, where our DFT code's match a calculation with all the electrons."}, "notes": ["A Bader charge is not an oxidation state: in a salt it's usually smaller, and in an alloy it also counts how the atoms share the space.", "Our own script averages the atoms' charges, and gives any maximum of the density on a bond between two like atoms of a non-metal or metalloid to those atoms.", "Electrons between the atoms, as in an electride, count as an atom's unless the density has a maximum there."], "structure": {"cell": {"a": 15.043, "b": 4.517, "c": 6.494, "beta": 112.42}, "sites": [["Mg", "4i", 0.1027, 0, 0.4466], ["Mg", "4i", 0.1683, 0, 0.9385], ["Mg", "4i", 0.3138, 0, 0.7315], ["Mg", "4i", 0.4749, 0, 0.225], ["Pd", "2a", 0, 0, 0], ["Cu", "4i", 0.3174, 0, 0.3233]], "relaxed_in": "r²SCAN", "starting_structure": "a calculated one from the Alexandria database"}, "values": {"mean_charges_e": {"Mg": 1.39, "Pd": -4.11, "Cu": -3.51}, "mean_basin_volumes_Å3": {"Mg": 8.0, "Pd": 51.3, "Cu": 44.5}}, "ground_state": {"method": "r²SCAN", "program": "our DFT code", "energy_above_hull_meV_per_atom": 56, "magnetic_order": "none"}, "run_times": {"this_property": ["Our DFT code, r²SCAN single point with Bader charges (11 atoms, 480 k-points): 18 s on 16 vCPUs (AMD EPYC)."]}}